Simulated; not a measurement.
{"formula": "Na2PuHfS4", "space_group": "P2/m", "property": "altermagnetism and spin splitting", "method": {"name": "r²SCAN", "program": "dft", "known_error": "Its classing of a given order agreed with a second analysis for all 137 antiferromagnets in our tests, so it is as sure as the calculated order and structure."}, "notes": ["These values belong to the calculated collinear order, which may well not be the real one, and another order would have others.", "The values leave out spin–orbit coupling.", "The remaining notes are on the crystal's structure and ground state.", "A partly filled 5f shell has several states in r²SCAN, and a calculation can end in one that is up to 0.1 eV per atom above the lowest, with another gap and another ranking of the magnetic orders. In our tests, r²SCAN's volumes for metals with moments on plutonium ran from 6% too small to 10% too large.", "The moments on plutonium are the spins alone, without the orbital moment, which opposes the spin and is usually as large or larger. The real moments on plutonium, and their order, may be quite different, and in many such metals they vanish. With five 5f electrons plutonium's real moment is about 1 μB at most, and with six it is zero, so a larger spin here doesn't mean a larger real moment.", "DFT can miss strong correlation in the 5f bands of plutonium, so the real states at the Fermi level may be quite different.", "r²SCAN can give a metal moments that are too large, or that the real one lacks, and can choose the wrong order."], "caution": "The crystal's structure or ground state is in some doubt; see the notes after the results.", "structure": {"cell": {"a": 6.793, "b": 3.83, "c": 6.988, "beta": 108.25}, "sites": [["Na", "1a", 0, 0, 0], ["Na", "1e", 0.5, 0.5, 0], ["Pu", "1f", 0, 0.5, 0.5], ["Hf", "1g", 0.5, 0, 0.5], ["S", "2m", 0.2688, 0, 0.7297], ["S", "2n", 0.2783, 0.5, 0.2788]], "relaxed_in": "r²SCAN", "starting_structure": "a calculated one from the Alexandria database"}, "values": {"is_altermagnet": false, "largest_spin_moment_within_a_sphere_μB": 4.89}, "ground_state": {"method": "r²SCAN", "program": "dft", "energy_above_hull_meV_per_atom": 47, "magnetic_order": "antiferromagnetic"}, "notes_on_the_results": {"notes": ["In the calculated order, spins are parallel out to 3.83 Å, and opposed in half of the Pu–Pu pairs at 6.79 Å and in half at 6.99 Å. The real crystal's pattern can be another.", "It isn't an altermagnet, since a translation takes one spin's atoms to the other's, which makes the two spins' bands the same at every k-point. None of the orders that were searched is one.", "The remaining notes are on the crystal's structure and ground state.", "Spin–orbit coupling takes the ground state's density of states at the Fermi level from 0.30 to 0.68 per eV per atom. So large a change may come from a sharp peak, and is then unreliable."]}}